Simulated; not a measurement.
{"formula": "AgAlSiTe4", "space_group": "I-4", "property": "large polarons", "method": {"name": "r²SCAN+rVV10, by Fröhlich's model and Feynman's solution of it, from the band masses, the Born charges and the vibrations at Γ, with the response to a field in r²SCAN", "program": "dft", "known_error": "In our tests on six simple semiconductors and halides, the electrons' coupling lay within 20% of the value that follows from measurements in five (listed by Devreese, arXiv:cond-mat/0004497) and was half of it in CuCl (whose measured phonon we took from memory), and holes, edges of d or f bands and compounds of Pb, Bi or Po weren't tested."}, "notes": ["Spin–orbit coupling is left out. Where an edge is made of the levels of Te, other than s levels, it can change that carrier's mass severalfold, and the other values change with the mass.", "Masses are in electron masses, at the polar phonons' energy from each band edge, and α is the Fröhlich coupling. The model leaves out short-range forces, which can trap a carrier whatever its α.", "Here k is in the reciprocal vectors of the cell that is given.", "The remaining notes are on the crystal's structure and ground state.", "r²SCAN+rVV10 puts Cu's and Ag's filled d levels too high, so such a compound's gap is typically 0.6 to 1.1 eV too narrow, and can close.", "With spin–orbit coupling a gap in r²SCAN+rVV10 is usually too narrow, so it needn't be nearer the real one than the gap without."], "caution": "Some of these results are doubtful; see the notes after them.", "structure": {"cell": {"a": 6.102, "c": 11.409}, "sites": [["Ag", "2a", 0, 0, 0], ["Al", "2c", 0, 0.5, 0.25], ["Si", "2b", 0, 0, 0.5], ["Te", "8g", 0.2169, 0.2472, 0.6352]], "relaxed_in": "r²SCAN+rVV10", "starting_structure": "a calculated one, made by putting other elements into a structure from the Materials Project or the Crystallography Open Database and relaxing it with the learned potential PET-OMat"}, "values": {"electron_frohlich_coupling": 0.293, "electron_polaron_binding_meV": 8.6, "electron_polaron_mass_m_e": 0.48, "hole_frohlich_coupling": 0.305, "hole_polaron_binding_meV": 9.0, "hole_polaron_mass_m_e": 0.5, "mean_longitudinal_polar_phonon_meV": 29}, "ground_state": {"method": "r²SCAN+rVV10", "program": "dft", "energy_above_hull_meV_per_atom": 0, "magnetic_order": "none"}, "notes_on_the_results": {"notes": ["ε∞ is 8.69 and ε₀ is 10.4, and 1/ε∞ − 1/ε₀, as a mean over directions, is 0.0193. The longitudinal polar modes that screen most lie between 16 and 45 meV.", "Electrons, at the zone-boundary point k = (0, 0, 1): the conductivity mass is 0.46, and α uses ⟨√m⟩² = 0.46. Summed over the polar modes, α is 0.29, and with a mean phonon of 29 meV the length √(ħ/2mω) is 16.8 Å. The polaron is bound by 8.6 meV, and its mass is 0.48.", "Holes, at Γ: the conductivity mass is 0.47, and α uses ⟨√m⟩² = 0.50, over 2 bands. Summed over the polar modes, α is 0.31, and with a mean phonon of 29 meV the length √(ħ/2mω) is 16.2 Å. The polaron is bound by 9.0 meV, and its mass is 0.50. With the band's anisotropy, the coupling is taken to add to the polaron's mass as α = 0.34 would in a round band. By direction and band, the masses run from about 0.14 to 2.4 or more, so one mass stands for them only roughly. Another valley at a point near k = (0.03, 0.61, 0), 0.12 eV further from the gap, is left out.", "With so narrow a calculated gap, ε∞ and a light band's mass can be far off, and the polarons' values with them."]}, "run_times": {"this_property": ["r²SCAN+rVV10 finite-difference Γ-point phonons with their ground state (7 atoms, 75 k-points): 40 s on 16 vCPUs (AMD EPYC).", "r²SCAN DFPT permittivity and Born charges with their ground state (7 atoms, 75 k-points, further k-points of its own for the field's response): 16 s on 16 vCPUs (AMD EPYC).", "r²SCAN+rVV10 single point with band energies, 5 runs (7 atoms, 4×4×4 k-mesh): from 13 s (bands at 26 k-points) to 21 s (bands at 60 k-points) on 4 vCPUs (AMD EPYC), summing to 89 s.", "Together these used 21 vCPU-minutes."]}}